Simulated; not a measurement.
{"formula": "KGaH4", "space_group": "Pnma", "property": "point defect", "of": {"defect": "Dy on K's site"}, "method": {"name": "r²SCAN supercell at one k-point, searched from several starting structures in PBEsol, corrected for its size, and set against HSE06's band edges, with the 4f electrons of Dy held in the core, as many as Dy³⁺ has", "program": "VASP 6.6.1, with our DFT code for the band edges and the permittivity, and pydefect 0.10.1 for the correction", "known_error": "This sort of defect wasn't checked systematically, but donors' levels deeper than 0.1 eV were 0.4 eV from measured ones on average, and anion vacancies' 0.6 eV; any level at which the 4f shell of Dy gains or loses an electron is missing, and so is any charge that needs one; formation energies were 0.5 eV off for Schottky and Frenkel pairs, nearly all in halides, and a like calculation of neutral oxygen vacancies was 0.8 eV off."}, "notes": ["Charges from +2 to −4 were calculated, in a supercell of 96 atoms whose images lie 11.5 Å apart. There, at one mean-value k-point, away from Γ, VASP relaxed 27 defect structures with PBEsol, and then, with r²SCAN, the best at each charge that the defect held. A relaxation stops, often at its first step in the second functional, once it is predicted to gain under 4 meV more in the first or 8 meV in the second, and that gain is counted. One that runs out of steps may have up to 50 meV left. The size correction (after Kumagai and Oba) uses a static permittivity of 6.0 to 8.2 by axis.", "Only the nearest neighbours are listed, so longer bonds may be left out.", "The remaining notes are on the crystal's structure and ground state.", "The gap in r²SCAN is typically 20 to 30% too narrow, by our tests."], "caution": "Some of these results are doubtful; see the notes after them.", "values": {"stable_charges": null, "transition_levels": null, "formation_energy_with_fermi_level_at_valence_band_top_eV": null, "formation_energy_with_fermi_level_in_mid_gap_eV": null}, "structure": {"cell": {"a": 8.944, "b": 5.511, "c": 7.213}, "sites": [["K", "4c", 0.1793, 0.25, 0.1651], ["Ga", "4c", 0.0668, 0.25, 0.6905], ["H", "4c", 0.1998, 0.25, 0.546], ["H", "4c", 0.4078, 0.25, 0.904], ["H", "8d", 0.0835, 0.0175, 0.8198]], "relaxed_in": "r²SCAN", "starting_structure": "a measured one, of the deuterated compound, from the Crystallography Open Database"}, "ground_state": {"method": "r²SCAN", "program": "our DFT code", "energy_above_hull_meV_per_atom": 0, "magnetic_order": "none"}, "notes_on_the_results": {"notes": ["The band edges are HSE06's, by our DFT code, 6.2 eV apart. Aligned by the mean electrostatic potential, HSE06's valence-band top lies 0.43 eV below r²SCAN's, and its conduction-band bottom 0.26 eV above r²SCAN's, whose gap is 5.54 eV with the supercell's settings. Unless it is said below, a deep level stays put while those edges move, so its depth changes by that edge's shift.", "The defect's levels aren't settled, since at a charge of −4 the whole cell rearranged. Started from the same rearrangement, the perfect supercell gains nothing that matters in PBEsol, so the rearrangement is the defect's own, and reaches too far for this cell.", "The study goes on without counting those runs of the defect, so none of the numbers below is settled. That leaves no calculated state at a charge of −4, though one there may be stable. It may lie far lower, so any formation energy below may be far too high, and any charge beyond those that were calculated is a guess. As the Fermi level rises through the gap, the defect's charge goes from +2 to 0, then −2. (+2/0) lies 3.88 eV above the valence-band top and 2.36 eV below the conduction-band bottom. It takes more than one electron at once (negative U), and there the charge +1 lies 0.11 eV higher. (0/−2) lies 5.21 eV above the valence-band top and 1.02 eV below the conduction-band bottom. It takes more than one electron at once (negative U), and there the charge −1 lies 0.12 eV higher.", "At a charge of +2, it has 10 H at 2.23 to 2.41 Å, where K had 12 H at 2.75 to 3.34 Å (of which 2 H are now 3.62 Å away), and 5 H atoms have moved 0.6 to 0.8 Å towards the defect's site. At a charge of 0, it has 9 H at 2.04 to 2.90 Å, where K had 12 H at 2.75 to 3.34 Å (of which 3 H are now 3.72 to 4.14 Å away), and lies 0.4 Å off the site, and one H atom has moved 1.4 Å off its site. At a charge of −2, it has 7 H at 2.14 to 2.57 Å, where K had 12 H at 2.75 to 3.34 Å (of which 5 H are now 3.18 to 4.22 Å away), and lies 0.5 Å off the site, and 6 H atoms have moved 1.1 to 1.4 Å off their sites.", "Formation energy, not settled: 1.63 eV with the Fermi level in mid-gap (−4.61 eV at the valence-band top and 1.10 eV at the conduction-band bottom), with chemical potentials, counted from the elements at 0 K, of −2.45 eV for Dy and −0.85 eV for K, in equilibrium with solid KGaH₂ (structure by analogy), solid DyH₃ from the Materials Project and solid K₃Ga₁₃ from the Materials Project. By these energies the crystal can't form from H₂ at 1000 K and 1 bar (−0.71 eV for H), so the growth that needs the least of that gas is taken, whether or not it is the best. Where the energy is below zero, the defect would form until it had moved the Fermi level.", "At a charge of 0 the defect can capture a hole from the valence-band top, which frees 3.77 eV. Its luminescence isn't settled, since its levels aren't, so these numbers are only for information. The atoms then move, by 12.8 amu^½ Å in mass-weighted distance, and give 1.64 eV to phonons, so the emission peaks at 2.13 eV. Of that relaxation, 0.35 eV is the correction for the cell's size, mostly for the ions' polarisation beyond it. The motion and its forces are only those within the cell. By the forces that set off that motion, the phonons' mean energy is 65 meV, and so the Huang–Rhys factor is 25. That makes the band 0.77 eV wide at half its height in the cold, and 0.83 eV at 300 K. The two states' parabolas cross 0.69 eV up, which is the classical barrier to capture without light. Any error in HSE06's gap passes into these energies. This capture is at the level (+1/0), 3.77 eV above the valence-band top and 2.47 eV below the conduction-band bottom. That isn't among the levels above, since the state at a charge of +1 misses being stable by 0.11 eV where it comes nearest. In that state, with one unpaired electron and 75% of the atoms' spin on one Dy, it has 10 H at 2.12 to 2.91 Å, where K had 12 H at 2.75 to 3.34 Å (of which 2 H are now 3.94 Å away), and lies 0.6 Å off the site, and 3 H atoms have moved 0.8 to 0.9 Å off their sites.", "At a charge of −4 at least one starting structure didn't settle, or rearranged the whole cell, and is left out. The 4f electrons of Dy are held in the core, so any band edge, level or trapping that they would bring is left out.", "These further numbers aren't settled. A state at a charge of −4 isn't counted, since the whole cell rearranged. If it is counted, then by r²SCAN's own states, at +2, +1, 0, −1, −2, −3 and −4, the uncounted state at a charge of −4 misses being stable by 0.24 eV.", "The remaining notes are on the crystal's structure and ground state.", "An estimate puts this formula's other structure higher. It rests on a stored DFT result in ABINIT's r²SCAN, shifted by a fit to the scale of our DFT code's r²SCAN. Only the shift depends on a structure that a learned potential relaxed."]}, "run_times": {"this_property": ["Our DFT code, r²SCAN single point (24 atoms, 36 k-points): 10 s on 4 vCPUs (AMD EPYC).", "Our DFT code, HSE06 single point with band energies (24 atoms, 16 k-points, bands at 5 k-points): 77 s on 16 vCPUs (AMD EPYC).", "Our DFT code, r²SCAN single point with band energies (24 atoms, 64 k-points, bands at 4 k-points): 13 s on 4 vCPUs (AMD EPYC).", "Our DFT code, r²SCAN DFPT Γ-point phonons, permittivity and Born charges with their ground state (24 atoms, 36 k-points, further k-points of its own for the field's response): 31 s on 16 vCPUs (AMD EPYC).", "pydefect, finite-size charge corrections, 30 runs: 2 to 3 s each on 4 vCPUs, summing to 71 s.", "Its runs, timed or not, include those on the perfect crystal, and any on an element, but not those behind its hull of competing phases."]}}